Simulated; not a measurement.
{"formula": "Y4Ir7Sn6", "space_group": "Im-3m", "property": "relaxed structure and formation energy", "method": {"name": "r²SCAN", "program": "our DFT code", "known_error": "On alloys and other crystals with few anions or none in our tests, it missed measured formation enthalpies by 0.05 eV per atom and volumes by 1.5% on average. Its competing phases and elements may have used any of our builds. Put on one zero, their energies agreed within 0.13 meV per atom in nine of ten, but about one magnetic run in fifty ended in another state."}, "notes": ["A learned potential took the relaxation's first steps, and DFT finished it. No distortion of lower symmetry was looked for, except any that an order of spins or orbitals brings, so the crystal may be unstable against one.", "The values with spin–orbit coupling rest on a further run, with no atom moved. All the others leave it out. In our tests on six compounds, our DFT code and VASP differed by 0.01 eV per atom on average in the coupling's effect on the formation energy.", "The hull is built from a list of measured and predicted phases of these elements, in the same method. Most of those were relaxed by a learned potential and then loosely by DFT, which in a few left the potential's cell as it was.", "In our tests the cohesive energies of 22 transition metals missed by 0.4 eV per atom on average, and a compound carries its elements' errors in proportion.", "The states at the Fermi level are averaged over about 0.1 eV.", "A label such as Ir1 counts that element's sites, in the structure's order.", "The formation energy is relative to hcp Y (ferromagnetic in r²SCAN, unlike the real metal; the moments lower that metal by about 40 meV per Y atom), fcc Ir and grey Sn.", "Our list of phases has no other structure of this formula, so none was compared.", "r²SCAN puts grey tin, the reference for Sn, about 0.1 eV per atom too far below white tin, the metal (against the real difference in Mehl et al., arXiv:2010.07168). So a metal's formation energy can be about 0.1 eV too high for each Sn atom, as our fit to measured intermetallics also finds, with a wide scatter. That changes its energy above the hull only where elemental Sn is a competing phase."], "values": {"formation_energy_eV_per_atom": -0.767, "energy_above_hull_meV_per_atom": 0, "cohesive_energy_eV_per_atom": 5.82, "band_gap_eV": 0.0, "states_at_fermi_level_per_eV_per_atom": 0.33, "unenhanced_sommerfeld_coefficient_mJ_per_K2_per_mol_of_atoms": 0.78, "density_g_per_cm3": 12.05, "volume_Å3_per_atom": 19.57, "magnetic_order": "none", "formation_energy_with_spin_orbit_eV_per_atom": -0.748, "band_gap_with_spin_orbit_eV": 0.0, "states_at_fermi_level_with_spin_orbit_per_eV_per_atom": 0.35, "dimensions_of_bonding": 3, "is_polar": false, "nearest_neighbours_Å": {"Ir–Sn": 2.71, "Y–Ir": 3.09}, "neighbours": {"Y": "6 Ir at 3.09 Å and 6 Sn at 3.14 Å [distorted cuboctahedron]", "Ir1": "6 Sn at 2.75 Å [octahedron]", "Ir2": "4 Sn at 2.71 Å, 4 Ir at 3.09 Å and 4 Y at 3.09 Å", "Sn": "5 Ir (4 at 2.71 and 1 at 2.75 Å) and 4 Y at 3.14 Å"}, "shortest_distances_of_other_pairs_Å": {"Sn–Sn": 3.23}, "lowest_mixture_of_other_formulas": [{"formula": "Y2Ir3Sn5", "space_group": "Cmc2_1", "share_of_atoms": 0.662, "formation_energy_eV_per_atom": -0.681, "structure_is_by_analogy": true}, {"formula": "YIr2", "space_group": "Fd-3m", "share_of_atoms": 0.298, "formation_energy_eV_per_atom": -0.872, "structure_is_from": "the Materials Project"}, {"formula": "YIr4Sn6", "space_group": "I-42m", "share_of_atoms": 0.04, "formation_energy_eV_per_atom": -0.452, "structure_is_from": "Alexandria"}], "energy_above_that_mixture_meV_per_atom": -38}, "structure": {"cell": {"a": 8.73}, "sites": [["Y", "8c", 0.25, 0.25, 0.25], ["Ir", "2a", 0, 0, 0], ["Ir", "12d", 0.25, 0, 0.5], ["Sn", "12e", 0.3153, 0, 0]], "relaxed_in": "r²SCAN", "before_relaxation": {"source": "a guess, made by putting other elements into a known structure and scaling its cell", "space_group": "Im-3m", "cell": {"a": 8.775}, "sites": [["Y", "8c", 0.25, 0.25, 0.25], ["Ir", "2a", 0, 0, 0], ["Ir", "12d", 0.25, 0, 0.5], ["Sn", "12e", 0.3181, 0, 0]]}}, "notes_on_the_results": {"notes": ["No lower state came from starting with parallel spins."]}, "run_times": {"relaxation_and_ground_state": ["The learned potential PET-MAD, first guess at the structure, which DFT may not use (17 atoms): 9 s on 4 vCPUs (Intel Xeon).", "Our DFT code, r²SCAN single point, 5 runs (17 atoms): from 17 s (5×5×5 k-mesh, light settings) to 35 s (7×7×7 k-mesh) on 4 vCPUs (Intel Xeon), summing to 2.0 min.", "Our DFT code, r²SCAN relaxation (17 atoms, 5×5×5 k-mesh, 4 steps): 7 s on 16 vCPUs (Intel Xeon).", "Our DFT code, r²SCAN single point with band energies (17 atoms, 6×6×6 k-mesh, bands at 47 k-points): 9 s on 16 vCPUs (AMD EPYC).", "Our DFT code, r²SCAN single point with density of states (17 atoms, 4×4×4 k-mesh, 8×8×8 k-mesh for the density of states): 40 s on 4 vCPUs (Intel Xeon).", "Our DFT code, r²SCAN+SOC single point with density of states (17 atoms, 4×4×4 k-mesh, 8×8×8 k-mesh for the density of states): 18 s on 16 vCPUs (AMD EPYC).", "Together these used 20 vCPU-minutes."]}}